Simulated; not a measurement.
{"formula": "KSrAs", "space_group": "Pnma", "property": "effective masses", "method": {"name": "r²SCAN+rVV10 without spin–orbit coupling or phonons, as the bare bands' conductivity masses, averaged over each edge's carriers at 300 K", "program": "The DFT code and BoltzTraP2 26.3.1", "known_error": "We have no test on bands as narrow as its holes', whose masses depend strongly on the functional, and whose real carriers often hop as small polarons, while in our tests the electrons' masses of 12 semiconductors were 8% off HSE06's."}, "notes": ["A carrier's mass is the harmonic mean over directions.", "The distance to the next band is the least at one k-point, among the states within 0.1 eV of the edge.", "The remaining notes are on the crystal's structure and ground state.", "The gap in r²SCAN+rVV10 is typically 20 to 30% too narrow, by our tests."], "structure": {"cell": {"a": 8.516, "b": 5.184, "c": 9.069}, "sites": [["K", "4c", 0.0139, 0.25, 0.1745], ["Sr", "4c", 0.1538, 0.25, 0.5854], ["As", "4c", 0.2866, 0.25, 0.9031]], "relaxed_in": "r²SCAN+rVV10", "starting_structure": "a calculated one from the Open Quantum Materials Database"}, "values": {"electron_mass_mₑ": 0.23, "electron_masses_by_direction_mₑ": {"along a": 0.19, "along b": 0.25, "along c": 0.28}, "electron_density_of_states_mass_mₑ": 0.23, "effective_density_of_conduction_states_at_300_K_per_cm3": 2.8e+18, "conduction_bottom_at": "Γ", "distance_to_the_next_conduction_band_eV": 0.75, "hole_mass_mₑ": 3.7, "hole_masses_by_direction_mₑ": {"along b": 2.5, "along c": 3.7, "along a": 7.4}, "hole_density_of_states_mass_mₑ": 4.7, "effective_density_of_valence_states_at_300_K_per_cm3": 2.6e+20, "valence_top_at": "Γ", "distance_to_the_next_valence_band_eV": 0.0}, "ground_state": {"method": "r²SCAN+rVV10", "program": "dft", "energy_above_hull_meV_per_atom": 0, "magnetic_order": "none"}, "notes_on_the_results": {"notes": ["The remaining notes are on the crystal's structure and ground state.", "Only estimates put some other structures of this formula higher, so one may still be lower. They rest partly on stored DFT results in the DFT code's r²SCAN and the DFT code's r²SCAN+rVV10, shifted by a fit to the scale of the DFT code's r²SCAN+rVV10, and partly on a structure that a learned potential relaxed, and DFT didn't."]}, "run_times": {"this_property": ["r²SCAN+rVV10 single point with band energies, 6 runs (12 atoms, 24 k-points): from 8 s (bands at 36 k-points) to 20 s (bands at 320 k-points) on 16 vCPUs (AMD EPYC), summing to 78 s.", "BoltzTraP2, band interpolation and Boltzmann transport (12 atoms, 9 bands, 557 irreducible k-points): 18 s on 4 vCPUs (AMD EPYC).", "Together these used 22 vCPU-minutes."]}}